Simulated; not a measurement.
{"title": "PF₅ breaking the last Si–N back bond of (*N)SiF₃, on β-Si₃N₄(0001) with 6.0 NH₂ and 6.0 NH per nm² (after 2 HF)", "sort": "cleavage of the last back bond", "process": "chemical etching, by neutral molecules or atoms in a vacuum, with no ions, light or solvent", "equation": "(*N)SiF₃ + PF₅(g) → *N(PF₄) + SiF₄(g)", "notation": "A star marks an atom that is bound to the rest of the solid, a dot a dangling bond, and (g) one molecule or atom in the gas.", "surface": "β-Si₃N₄(0001) with 6.0 NH₂ and 6.0 NH per nm². On the reacting Si atom, F took the place of NH₂. The surface had already been through (*N)₂(*NH)SiF + HF(g) → (*N)₂SiF₂···*NH₂. Then came (*N)₂SiF₂ + HF(g) → (*N)SiF₃ + *NH. Each earlier step gave the lowest such product that a search found, whatever its barrier. In the form from which the energies count, the reacting atom also has a dative bond (Si85–N148), which the step's equation leaves out.", "molecules": ["PF₅, phosphorus pentafluoride"], "series": [{"series": "A molecule breaks one of a surface atom's bonds (the proton's relay: none; the surface: β-Si₃N₄(0001) with 6.0 NH₂ and 6.0 NH per nm²; the site: 1; the bond: to *N (a back bond); the atom's end groups: F₃; the atom's bonds to the solid: 1; the earlier steps: 2 × HF)", "what_changes": "the etchant", "here": "PF₅"}, {"series": "A molecule breaks one of a surface atom's bonds (the etchant: PF₅; the proton's relay: none; the atom's end groups: F₃; the atom's bonds to the solid: 1; the earlier steps: 2 × HF; the kind of bond: one to the solid)", "what_changes": "the surface and its site", "here": "β-Si₃N₄(0001) with 6.0 NH₂ and 6.0 NH per nm²; site 1; (*N)SiF₃; bond to *N (a back bond)"}, {"series": "A molecule breaks one of a surface atom's bonds (the etchant: PF₅; the proton's relay: none; the surface: β-Si₃N₄(0001) with 6.0 NH₂ and 6.0 NH per nm²; the site: 1; the atom's end groups at first: F; the kind of bond: one to the solid; the earlier steps' gas: HF)", "what_changes": "the number of earlier steps on that atom", "here": "2, (*N)SiF₃, bond to *N (a back bond)"}], "method": {"slab": "The slab was cut from the bulk crystal, with five atomic planes. Its lowest layers are held at the bulk's places, and their cut bonds are capped with H. Its top was annealed with the learned potential PET-MAD-S 1.6, and r²SCAN+rVV10 then chose among several forms. For this record DFT relaxed all but the 60 held atoms of the slab's 161 (Si₄₅N₆₈H₄₅F₃), in a periodic cell of 13.16 by 13.16 Å at 120° (1.50 nm²) that is 27.5 Å high.", "dft": "Plane-wave PAW DFT, with a cutoff of 570 eV (around which the plane waves fade out), the Γ point alone, Gaussian smearing of 0.01 eV and a dipole correction. Each gas is one molecule in a box, at the same cutoff. Structures were converged on r²SCAN+rVV10's own forces, to 0.03 eV/Å unless a doubt says otherwise, by our optimiser, in which a learned potential only chooses the next point. Each energy is then a single point with a search for lower electronic states, magnetic ones included. The values in HSE06-D3(BJ), rev-vdW-DF2, RPBE and ωB97M-V are such single points on r²SCAN+rVV10's structures, and not those methods' own minima or saddles. RPBE has no dispersion term, so can put a state that dispersion binds, as it does a large adsorbed molecule, far too high.", "search": "Paths were searched with the potential PET-MAD (PET-MAD-S 1.6, learned from r²SCAN without spin), with D3(BJ) added. From 1 choice of reacting atoms it relaxed 179 poses with the bonds half made, tried to climb from 26 of them to saddles, and drove the bonds from 16 other starts, and found 11 paths, repeats included. 2 of the lowest paths were then tried in DFT. The record gives one that runs downhill from the gas if there is one, and otherwise the lowest, preferring those without side reactions. Each saddle has a negative curvature in DFT, and was followed down on both sides. A lower path, or another reaction altogether, may exist. Any barrier between the gas and the path's start wasn't searched for in DFT. Beside those counts, a second search from 40 new starts, with another learned potential, offered DFT no further path. The lowest product was also sought by a second search, from new starts.", "zero_point_terms": "They are harmonic, from the vibrations of 17 atoms at and around the reacting bonds, with all the others held.", "warnings": "The optimiser's points go through the program's interface for dynamics, which can warn of a trajectory's energy whenever the search jumps to an unrelated structure. A real change of electronic state at a given structure shows against its single point, and is then listed as a doubt."}, "known_errors": ["Where 17 saddles from the same search were set against experiments, mostly for small molecules on silicon and metals, r²SCAN+rVV10's energy from the gas was off by 0.38 eV on average (70% of their mean size), and too low in 16. Against seven measured activation energies of eliminations from silanes, halodisilanes and germanes in the gas, r²SCAN+rVV10 with zero-point terms was off by 0.18 eV on average (8%), and missed our mark on the changes between like reactions (0.28 eV off, or about 100% of their mean size). On those molecules ωB97M-V (7%) and CCSD(T) (5%) met our marks. The highest step of one atom's removal didn't predict the measured activation energies of eight whole etches of Si and SiO₂, and missed our mark. Three of those, all by halogens or their atoms, had a stage for which no path to a stable product was found, and the other five were off by 0.8 eV on average (about 80%).", "In a random 44 steps with a whole barrier, a harder search from another seed moved that by a mean 0.04 eV (3%), and lowered no highest saddle by over 0.05 eV, but in two it found only a barrier 0.3 or 0.5 eV (5 or 48%) higher. Of eight with a partial or stray path, it lowered one by 1.05 eV (75% of those barriers' mean). Of 11 with no barrier, it gave a saddle in one. ", "Energies are electronic ones, extrapolated to no smearing, with no zero-point, thermal or entropy terms and no spin–orbit coupling. They hold for this slab and coverage, and the slab's size wasn't varied for this case.", "A surface that earlier steps prepared may not be in its lowest form. "], "doubts": ["The crystal's own narrow channels run straight through the slab, to its held back.", "Some of these results are doubtful; see the notes after them."], "reacting_bonds": {"mechanism_searched": "The reacting Si atom gains F, and the N atom from which it parts gains PF₄.", "site_and_mechanism": "directly", "bonds_to_form": ["Si85–F163", "N94–P162"], "bonds_to_break": ["F163–P162", "Si85–N94"]}, "outcome": "Two saddles were found on the path.", "values": [{"quantity": "barrier", "definition": "The energy of saddle 1 less that of the adsorbed complex. It's the path's largest rise from a minimum to a later saddle. The path itself starts 0.31 eV above the latter, and no barrier between those two was calculated.", "eV": {"r²SCAN+rVV10": 1.53, "HSE06-D3(BJ)": 1.71, "rev-vdW-DF2": 1.52, "RPBE": 2.41, "ωB97M-V": 1.67}, "agreement": "The slab's 4 methods with dispersion span 0.19 eV, or 12% of r²SCAN+rVV10's value.", "zero_point_term_to_add_eV": {"r²SCAN+rVV10": -0.02}}, {"quantity": "saddle's energy from the gas", "definition": "The energy of saddle 1 less that of the reactants apart. It's negative where the saddle lies below the gas's level.", "eV": {"r²SCAN+rVV10": 1.18, "HSE06-D3(BJ)": 1.44, "rev-vdW-DF2": 1.3, "RPBE": 2.66, "ωB97M-V": 1.35}, "agreement": "The slab's 4 methods with dispersion agree on the sign, and span 0.26 eV, or 22% of r²SCAN+rVV10's value. RPBE, without dispersion, has the same sign as r²SCAN+rVV10.", "zero_point_term_to_add_eV": {"r²SCAN+rVV10": 0.0}}, {"quantity": "reverse barrier", "definition": "The energy of saddle 1 less that of the path's end. It's the largest such rise on the way back from the path's end.", "eV": {"r²SCAN+rVV10": 1.29, "HSE06-D3(BJ)": 1.39, "rev-vdW-DF2": 1.25, "RPBE": 1.38, "ωB97M-V": 1.36}, "agreement": "The slab's 4 methods with dispersion span 0.14 eV, or 11% of r²SCAN+rVV10's value.", "zero_point_term_to_add_eV": {"r²SCAN+rVV10": 0.0}}, {"quantity": "largest rise", "definition": "Each method's own largest rise from one state to a later one, between the reactants and the products, among the states that it calculated. In r²SCAN+rVV10 it's from the adsorbed complex to saddle 1.", "eV": {"r²SCAN+rVV10": 1.53, "HSE06-D3(BJ)": 1.71, "rev-vdW-DF2": 1.52, "RPBE": 2.66, "ωB97M-V": 1.67}, "agreement": "The slab's 4 methods with dispersion span 0.19 eV, or 12% of r²SCAN+rVV10's value.", "zero_point_term_to_add_eV": {"r²SCAN+rVV10": -0.02}}, {"quantity": "adsorption energy", "definition": "The energy of the adsorbed complex less that of the reactants apart. It's negative where the gas binds, before it reacts. Only places near the reacting sites were searched.", "eV": {"r²SCAN+rVV10": -0.35, "HSE06-D3(BJ)": -0.27, "rev-vdW-DF2": -0.22, "RPBE": 0.25, "ωB97M-V": -0.32}, "agreement": "The slab's 4 methods with dispersion agree on the sign, and span 0.13 eV, or 37% of r²SCAN+rVV10's value. RPBE, without dispersion, has the opposite sign to r²SCAN+rVV10.", "zero_point_term_to_add_eV": {"r²SCAN+rVV10": 0.02}}, {"quantity": "reaction energy", "definition": "The energy of the products apart less that of the reactants apart. It's negative where the step releases energy. The surface after was relaxed from this path's end, and may not be in its lowest form.", "eV": {"r²SCAN+rVV10": -0.1, "HSE06-D3(BJ)": 0.0, "rev-vdW-DF2": -0.1, "RPBE": 0.14, "ωB97M-V": -0.11}, "agreement": "The slab's 4 methods with dispersion span 0.11 eV. RPBE, without dispersion, has the opposite sign to r²SCAN+rVV10.", "zero_point_term_to_add_eV": {"r²SCAN+rVV10": -0.02}}, {"quantity": "reaction energy before anything leaves", "definition": "The energy of the path's end less that of the reactants apart.", "eV": {"r²SCAN+rVV10": -0.12, "HSE06-D3(BJ)": 0.05, "rev-vdW-DF2": 0.04, "RPBE": 1.27, "ωB97M-V": 0.0}, "agreement": "The slab's 4 methods with dispersion disagree on the sign, and span 0.17 eV, or 142% of r²SCAN+rVV10's value. RPBE, without dispersion, has the opposite sign to r²SCAN+rVV10.", "zero_point_term_to_add_eV": {"r²SCAN+rVV10": 0.0}}, {"quantity": "desorption energy of what leaves", "definition": "The energy of the products apart less that of the path's end. It includes the surface's relaxation afterwards, and no barrier to it was searched for.", "eV": {"r²SCAN+rVV10": 0.02, "HSE06-D3(BJ)": -0.05, "rev-vdW-DF2": -0.14, "RPBE": -1.13, "ωB97M-V": -0.11}, "agreement": "The slab's 4 methods with dispersion lie on both sides of zero, and span 0.16 eV.", "zero_point_term_to_add_eV": {"r²SCAN+rVV10": -0.02}}], "rate_constants": {"about": "log₁₀ of rates in s⁻¹ over one saddle at one site, by harmonic transition-state theory. Each takes its method's energies, and r²SCAN+rVV10's quantum vibrations of the atoms that the zero-point terms cover, with those under 50 cm⁻¹ raised to that. The spread is that of the methods with dispersion. It isn't the whole error, since tunnelling, other paths, anharmonic motion and the other atoms' entropy are left out. None is given where a barrier is too low for the theory, or from a molecule that the method binds by under 3kT. They haven't been checked against measurements, and aren't rates of growth or etching.", "tables": [{"of": "From the gas over saddle 1. It's for a free site and an ideal gas at 1 Torr, and holds while adsorbed molecules mostly desorb again. None is given where they would mostly fill the site.", "rates": [{"celsius": 25, "log10_per_second": {"r²SCAN+rVV10": -21.0, "HSE06-D3(BJ)": -25.4, "rev-vdW-DF2": -23.0, "RPBE": -46.0, "ωB97M-V": -24.0}, "spread_in_decades": 4.4}, {"celsius": 250, "log10_per_second": {"r²SCAN+rVV10": -12.3, "HSE06-D3(BJ)": -14.8, "rev-vdW-DF2": -13.5, "RPBE": -26.6, "ωB97M-V": -14.0}, "spread_in_decades": 2.5}, {"celsius": 600, "log10_per_second": {"r²SCAN+rVV10": -7.5, "HSE06-D3(BJ)": -9.0, "rev-vdW-DF2": -8.2, "RPBE": -16.0, "ωB97M-V": -8.5}, "spread_in_decades": 1.5}]}, {"of": "From the adsorbed complex over saddle 1. The molecule can desorb instead, so this doesn't rank gases by how readily they react.", "rates": [{"celsius": 25, "log10_per_second": {"r²SCAN+rVV10": -14.8, "HSE06-D3(BJ)": -17.8, "rev-vdW-DF2": -14.7, "RPBE": null, "ωB97M-V": -17.3}, "spread_in_decades": 3.1}, {"celsius": 250, "log10_per_second": {"r²SCAN+rVV10": -4.0, "HSE06-D3(BJ)": -5.7, "rev-vdW-DF2": -3.9, "RPBE": null, "ωB97M-V": -5.4}, "spread_in_decades": 1.8}, {"celsius": 600, "log10_per_second": {"r²SCAN+rVV10": 1.7, "HSE06-D3(BJ)": 0.7, "rev-vdW-DF2": null, "RPBE": null, "ωB97M-V": 0.9}}]}]}, "notes": ["The search met a form of the surface 0.13 eV below the one that it began from, and energies count from the lower. A state that doesn't share that form may be too high by about as much.", "Where two minima follow each other on the path, the saddle between them wasn't located. They can differ in conformation or in bonding.", "A separate search over sites and conformers found no product of this equation alone that lies more than 0.05 eV below this path's."], "states": {"about": "All of these are r²SCAN+rVV10's, unless a key names another method. An atom's number is its place in the cell, and a bonded neighbour is any atom within about 1.3 times the sum of the covalent radii, which at a saddle can be a mere contact. Energies count from the surface before the step, with any arriving gas far away. An imaginary wavenumber is from DFT's curvature along a direction that the optimiser's model gave, so its size is a lower limit. Stiff vibrations are the harmonic ones above 1300 cm⁻¹, of the atoms around the reacting bonds alone. A slab's gap and edges are those of the whole thin slab at its k-points, surface states and underside included, so they aren't the material's own. Where a molecule has no bound empty level, its LUMO is a state of its box. The dipole is the whole cell's, and is positive where its positive end is on top.", "in_order": [{"state": "the surface before the step", "is": "a minimum", "lengths_Å": {"Si85–N94": 1.74}, "stiff_vibrations_per_cm": [1332, 3585], "bonded_neighbours_Å": {"Si85": "F157 1.61, F160 1.61, F158 1.64, N94 1.74, N148 2.07", "N94": "Si91 1.72, Si85 1.74, Si88 1.74"}, "bader_charges_e": {"Si85": 3.33, "N94": -2.38}, "gap_eV": {"r²SCAN+rVV10": 4.08, "HSE06-D3(BJ)": 4.62}, "band_edges_from_the_vacuum_eV": {"r²SCAN+rVV10": {"highest_filled": -4.97, "lowest_empty": -0.9}, "HSE06-D3(BJ)": {"highest_filled": -5.58, "lowest_empty": -0.96}}, "dipole_e_Å": 0.17}, {"state": "the arriving gas", "is": "a molecule of PF₅", "lengths_Å": {"F163–P162": 1.54}, "bonded_neighbours_Å": {"P162": "F165 1.54, F166 1.54, F163 1.54, F167 1.58, F164 1.58", "F163": "P162 1.54"}, "bader_charges_e": {"P162": 4.03, "F163": -0.8}, "homo_lumo_gap_eV": {"r²SCAN+rVV10": 9.74, "HSE06-D3(BJ)": 10.92}}, {"state": "the adsorbed complex", "is": "a minimum off the path, the lowest that was found with the gas whole, which may lie at another site", "energy_eV": -0.35, "lengths_Å": {"F163–P162": 1.57, "P162–F160": 2.39, "F165–H151": 2.16}, "stiff_vibrations_per_cm": [1321, 3595], "bonded_neighbours_Å": {"H151": "N148 1.02", "F160": "Si85 1.65", "P162": "F166 1.54, F164 1.56, F163 1.57, F167 1.57, F165 1.59", "F163": "P162 1.57", "F165": "P162 1.59"}, "bader_charges_e": {"H151": 0.42, "F160": -0.87, "P162": 4.01, "F163": -0.8, "F165": -0.82, "sum over the atoms from the gas": -0.04}, "gap_eV": {"r²SCAN+rVV10": 3.82, "HSE06-D3(BJ)": 4.54}, "dipole_e_Å": -0.01}, {"state": "the path's start", "is": "a minimum", "energy_eV": -0.04, "lengths_Å": {"Si85–F163": 3.72, "N94–P162": 5.12, "F163–P162": 1.54, "Si85–N94": 1.73}, "other_bonds_since_the_reactants": "Si85–N139 formed, and Si85–N148 parted"}, {"state": "intermediate 1", "is": "a minimum", "energy_eV": 1.17, "lengths_Å": {"Si85–F163": 2.54, "N94–P162": 2.1, "F163–P162": 1.59, "Si85–N94": 2.06}, "other_bonds_since_the_reactants": "Si85–N139 formed, and Si85–N148 parted"}, {"state": "saddle 1", "is": "a saddle", "energy_eV": 1.18, "lengths_Å": {"Si85–F163": 2.48, "N94–P162": 1.99, "F163–P162": 1.61, "Si85–N94": 2.26}, "angles_deg": {"P162–F163–Si85": 101, "N94–Si85–F163": 64, "F163–P162–N94": 87, "Si85–N94–P162": 97}, "imaginary_wavenumber_per_cm": 93, "stiff_vibrations_per_cm": [1370, 2791], "bonded_neighbours_Å": {"Si85": "F158 1.59, F157 1.61, F160 1.61, N139 1.85, N94 2.26", "N94": "Si88 1.81, Si91 1.90, Si85 2.26, P162 1.99", "P162": "F164 1.59, F165 1.60, F163 1.61, F166 1.61, F167 1.64, N94 1.99", "F163": "P162 1.61"}, "bader_charges_e": {"Si85": 3.27, "N94": -2.11, "P162": 3.84, "F163": -0.82}, "gap_eV": {"r²SCAN+rVV10": 4.12, "HSE06-D3(BJ)": 4.83}, "dipole_e_Å": -0.27, "other_bonds_since_the_reactants": "Si85–N139 formed, and Si85–N148 parted"}, {"state": "intermediate 2", "is": "a minimum", "energy_eV": -0.14, "lengths_Å": {"Si85–F163": 2.84, "N94–P162": 1.86, "F163–P162": 1.63, "Si85–N94": 3.63}, "other_bonds_since_the_reactants": "Si85–N139 and N98–H145 formed, and Si85–N148 and N139–H145 parted"}, {"state": "saddle 2", "is": "a saddle", "energy_eV": 0.33, "lengths_Å": {"Si85–F163": 1.8, "N94–P162": 1.74, "F163–P162": 2.11, "Si85–N94": 3.53}, "angles_deg": {"P162–F163–Si85": 127, "N94–Si85–F163": 42, "F163–P162–N94": 80, "Si85–N94–P162": 75}, "imaginary_wavenumber_per_cm": 126, "stiff_vibrations_per_cm": [1376, 2452], "bonded_neighbours_Å": {"Si85": "F158 1.59, F157 1.61, F160 1.67, F163 1.80, N139 1.75", "N94": "P162 1.74, Si88 1.78, Si91 1.81", "P162": "F165 1.59, F166 1.59, F164 1.59, F167 1.61, F163 2.11, N94 1.74", "F163": "Si85 1.80, P162 2.11"}, "bader_charges_e": {"Si85": 3.36, "N94": -2.24, "P162": 3.85, "F163": -0.83}, "gap_eV": {"r²SCAN+rVV10": 4.47, "HSE06-D3(BJ)": 5.09}, "dipole_e_Å": -0.63, "other_bonds_since_the_reactants": "Si85–N139 and N98–H145 formed, and Si85–N148 and N139–H145 parted"}, {"state": "the path's end", "is": "a minimum", "energy_eV": -0.12, "lengths_Å": {"Si85–F163": 1.68, "N94–P162": 1.65, "F163–P162": 3.14, "Si85–N94": 3.71}, "stiff_vibrations_per_cm": [1371, 2558], "bonded_neighbours_Å": {"Si85": "F158 1.60, F157 1.63, F163 1.68, F160 1.69, N139 1.78", "N94": "P162 1.65, Si88 1.82, Si91 1.83", "P162": "F165 1.56, F166 1.58, F164 1.60, F167 1.63, N94 1.65", "F163": "Si85 1.68"}, "bader_charges_e": {"Si85": 3.37, "N94": -2.27, "P162": 3.89, "F163": -0.88}, "gap_eV": {"r²SCAN+rVV10": 4.62, "HSE06-D3(BJ)": 5.09}, "dipole_e_Å": -0.66, "other_bonds_since_the_reactants": "Si85–N139 and N98–H145 formed, and Si85–N148 and N139–H145 parted"}, {"state": "the surface after the step", "is": "a minimum", "lengths_Å": {"N94–P162": 1.63}, "stiff_vibrations_per_cm": [1307, 3605], "bonded_neighbours_Å": {"N94": "P162 1.63, Si91 1.81, Si88 1.81", "P162": "F164 1.56, F167 1.58, F166 1.63, F165 1.64, N94 1.63"}, "bader_charges_e": {"N94": -2.29, "P162": 3.89}, "gap_eV": {"r²SCAN+rVV10": 3.98, "HSE06-D3(BJ)": 4.51}, "band_edges_from_the_vacuum_eV": {"r²SCAN+rVV10": {"highest_filled": -4.67, "lowest_empty": -0.69}, "HSE06-D3(BJ)": {"highest_filled": -5.28, "lowest_empty": -0.77}}, "dipole_e_Å": 0.42}, {"state": "the leaving gas", "is": "a molecule of SiF₄", "lengths_Å": {"Si85–F163": 1.56}, "bonded_neighbours_Å": {"Si85": "F160 1.56, F163 1.56, F158 1.56, F157 1.56", "F163": "Si85 1.56"}, "bader_charges_e": {"Si85": 3.4, "F163": -0.85}, "homo_lumo_gap_eV": {"r²SCAN+rVV10": 10.51, "HSE06-D3(BJ)": 11.53}}]}, "structures": {"about": "Positions in Å of the reacting groups and the atoms that hold them, with the vacuum along +z. The minima and saddles are r²SCAN+rVV10's. The slab is periodic in its plane, so two bonded atoms may be printed a cell apart.", "the path's start": "Si85 2.62 3.74 15.28; Si88 3.94 4.03 13.00; Si91 1.13 5.23 13.11; N94 2.30 4.01 13.60; N139 4.53 4.58 14.58; F157 1.20 3.13 15.80; F158 3.48 2.45 15.67; F160 2.67 4.94 16.33; P162 1.23 0.12 16.75; F163 1.91 1.06 17.76; F164 -0.19 0.67 17.19; F165 0.85 -1.29 17.26; F166 0.91 0.49 15.29; F167 2.64 -0.43 16.29", "saddle 1": "Si85 3.68 5.62 15.38; Si88 3.98 3.99 13.10; Si91 1.14 5.25 13.22; N94 2.48 4.22 14.08; N139 4.96 4.67 14.45; F157 2.30 6.30 15.86; F158 4.36 5.39 16.80; F160 4.27 7.00 14.80; P162 2.18 2.79 15.44; F163 2.28 3.94 16.56; F164 0.60 2.96 15.39; F165 2.04 1.66 16.56; F166 2.14 1.66 14.29; F167 3.81 2.61 15.52", "saddle 2": "Si85 4.49 5.53 15.95; Si88 3.95 4.01 13.14; Si91 1.16 5.22 13.16; N94 2.27 3.91 13.73; N139 4.87 4.73 14.43; F157 3.81 6.98 15.80; F158 4.68 4.78 17.34; F160 6.02 6.20 16.04; P162 2.12 3.05 15.23; F163 2.80 4.91 15.96; F164 0.60 3.48 15.42; F165 2.11 2.75 16.79; F166 1.75 1.59 14.75; F167 3.68 2.64 15.29", "the path's end": "Si85 4.57 5.95 15.82; Si88 3.96 4.06 13.17; Si91 1.12 5.24 13.15; N94 2.24 3.93 13.77; N139 4.83 4.80 14.48; F157 4.60 7.54 15.47; F158 4.36 5.44 17.31; F160 6.25 6.00 16.04; P162 2.02 3.03 15.13; F163 2.92 6.01 15.55; F164 0.44 3.22 15.32; F165 2.16 3.62 16.57; F166 1.72 1.48 14.94; F167 3.57 2.57 15.30"}, "notes_on_the_results": {"doubts": ["Intermediate 1 lies 1.21 eV above the path's start. No path up to it was converged, so a higher saddle may lie there.", "By the path's start, Si85–N148 parted too. The equation doesn't show that, and the energies include it.", "By intermediate 2, N139–H145 parted too. The equation doesn't show that, and the energies include it.", "At the path's end what is to leave is still bonded to an overfull atom (Si85–N139). No sound way on from there was found, so a higher saddle may follow."]}, "run_times": ["r²SCAN+rVV10 relaxation, with the learned potential PET-MAD choosing the steps, 18 runs (157 to 167 atoms): 32 to 308 s each on 16 vCPUs (AMD EPYC, Intel Xeon).", "r²SCAN+rVV10 single point, with a search for lower electronic states, 24 runs (157 to 167 atoms): 46 to 245 s each on 16 vCPUs (AMD EPYC, AMD EPYC 9R45, Intel Xeon).", "search for the lowest product with the learned potential PET-MAD and D3(BJ), 4 runs (159 to 167 atoms): 512 to 752 s each on 16 vCPUs (AMD EPYC).", "r²SCAN+rVV10 relaxation of a molecule in the DFT code, with the learned potential PET-MAD choosing the steps, 4 runs (2 to 6 atoms): 11 to 66 s each on 8 vCPUs (AMD EPYC, Intel Xeon).", "r²SCAN+rVV10 single point of a molecule in the DFT code, with a search for lower electronic states, 4 runs (2 to 6 atoms): 17 to 93 s each on 8 vCPUs (AMD EPYC, Intel Xeon).", "relaxations with the learned potential PET-MAD and D3(BJ) (161 atoms): 1,109 s on 8 vCPUs (AMD EPYC).", "search for the step's paths with the learned potential PET-MAD and D3(BJ) (167 atoms): 9,133 s on 16 vCPUs (AMD EPYC).", "starts for a second search with the learned potential PET-MAD and D3(BJ) (167 atoms): 631 s on 8 vCPUs (AMD EPYC).", "searches for saddles and their ends with a learned potential, and not DFT (167 atoms): 294 s on one shared H100.", "r²SCAN+rVV10 search for saddles and their ends in the DFT code, with the learned potential PET-MAD choosing the steps, 2 runs (167 atoms): 4,078 to 5,274 s each on 16 vCPUs (Intel Xeon).", "first guesses at the step's saddles with the learned potential PET-MAD and D3(BJ) (167 atoms): 991 s on 16 vCPUs (AMD EPYC).", "relaxations with a learned potential, and not DFT (162 atoms): 28 s on one shared H100.", "checks of the proposed structures with the learned potential PET-MAD and D3(BJ) (167 atoms): 78 s on 8 vCPUs (AMD EPYC).", "rev-vdW-DF2 single point of a molecule in the DFT code, with a search for lower electronic states, 2 runs (5 to 6 atoms): 17 to 38 s each on 8 vCPUs (AMD EPYC, AMD EPYC 9755).", "RPBE single point of a molecule in the DFT code, with a search for lower electronic states, 2 runs (5 to 6 atoms): 10 to 20 s each on 8 vCPUs (AMD EPYC, AMD EPYC 9755).", "HSE06-D3(BJ) single point of a molecule in the DFT code, with a search for lower electronic states, 2 runs (5 to 6 atoms): 16 to 58 s each on 8 vCPUs (AMD EPYC, AMD EPYC 9755).", "ωB97M-V single point of a molecule in the DFT code, with a search for lower electronic states, 2 runs (5 to 6 atoms): 40 to 61 s each on 8 vCPUs (AMD EPYC).", "rev-vdW-DF2 single point, with a search for lower electronic states (161 atoms): 97 s on 16 vCPUs (Intel Xeon).", "RPBE single point, with a search for lower electronic states (161 atoms): 37 s on 16 vCPUs (AMD EPYC).", "HSE06-D3(BJ) single point, with a search for lower electronic states (161 atoms): 16 s on one H100.", "ωB97M-V single point, with a search for lower electronic states (161 atoms): 30 s on one H100.", "rev-vdW-DF2 single points on 5 structures in the DFT code, with a search for lower electronic states (167 atoms): 331 s on 16 vCPUs (Intel Xeon).", "RPBE single points on 5 structures in the DFT code, with a search for lower electronic states (167 atoms): 189 s on 16 vCPUs (AMD EPYC).", "HSE06-D3(BJ) single points on 5 structures in the DFT code, with a search for lower electronic states (167 atoms): 98 s on one H100.", "ωB97M-V single points on 5 structures in the DFT code, with a search for lower electronic states (167 atoms): 163 s on one H100.", "r²SCAN+rVV10 force constants by finite differences in the DFT code, 6 runs (161 to 167 atoms): 1,206 to 2,093 s each on 16 vCPUs (Intel Xeon 6975P-C).", "r²SCAN+rVV10 force constants by finite differences in the DFT code, 2 runs (5 to 6 atoms): 86 to 199 s each on 8 vCPUs (AMD EPYC, AMD EPYC 9755)."]}